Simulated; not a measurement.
{"title": "the dangling bond of (*C)₃Si• taking F from C₂F₆, on 4H-SiC(0001), with one H on each top Si atom", "sort": "a dangling bond's halogenation", "process": "chemical etching, by neutral molecules or atoms in a vacuum, with no ions, light or solvent", "equation": "(*C)₃Si• + C₂F₆(g) → (*C)₃SiF + CF₃(CF₂)(g)", "notation": "A star marks an atom that is bound to the rest of the solid, a dot a dangling bond, and (g) one molecule or atom in the gas.", "surface": "4H-SiC(0001), with one H on each top Si atom. On the reacting Si atom, H was taken off, which leaves a dangling bond.", "molecules": ["C₂F₆, hexafluoroethane"], "series": [{"series": "A dangling bond takes a halogen from a molecule (the surface: 4H-SiC(0001), with one H on each top Si atom; the site: 1; the atom's end groups: none; the atom's bonds to the solid: 3)", "what_changes": "the etchant", "here": "C₂F₆"}, {"series": "A dangling bond takes a halogen from a molecule (the etchant: C₂F₆; the atom's end groups: none; the atom's bonds to the solid: 3)", "what_changes": "the surface and its site", "here": "4H-SiC(0001), with one H on each top Si atom; site 1; (*C)₃Si"}], "method": {"slab": "The slab was cut from the bulk crystal, with 4 bilayers and an H-capped back. The lowest bilayer and its H are held. For this record DFT relaxed all but the 36 held atoms of the slab's 119 (Si₄₈C₄₈H₂₃), in a periodic cell of 10.65 by 10.65 Å at 120° (0.98 nm²) that is 27.5 Å high. The cell's sides and the held atoms' places were set beforehand, with our DFT code, another plane-wave PAW code.", "dft": "Plane-wave PAW DFT in VASP 6.6.1, with a cutoff of 500 eV, the Γ point alone, Gaussian smearing of 0.01 eV and a dipole correction. Each gas is one molecule in a box, at the same cutoff. The PAW datasets are VASP's C_GW_new, F_GW_new, H_GW and Si, whose projectors are applied in real space on slabs. Structures were converged on r²SCAN+rVV10's own forces, to 0.03 eV/Å unless a doubt says otherwise, by our optimiser, in which a learned potential only chooses the next point. Each energy is then a single point from a fresh start, with its total moment held at a whole number. Where a closed shell on a slab had orbitals that polarise easily, or a narrow gap, a start with opposed moments was tried too, and a triplet if that won, if the gap was narrow or, in r²SCAN+rVV10, if one atom had filled and empty levels close together. A molecule with a small gap was tried at other total moments. Other methods began from r²SCAN+rVV10's moments, and on a slab kept an open shell's total. The lowest state is given, and that search can miss a lower one. The values in HSE06-D3(BJ), rev-vdW-DF2 and RPBE are such single points on r²SCAN+rVV10's structures, and not those methods' own minima or saddles. RPBE has no dispersion term, so can put a state that dispersion binds, as it does a large adsorbed molecule, far too high. Short launches in RPBE start each run, seed its spins, and print the charges of r²SCAN+rVV10's orbitals, which they then hold still. Their energies and forces, of which VASP can warn, aren't used. HSE06's exact exchange is on VASP's coarser grid (PRECFOCK = Fast), which by an estimate puts about 1% of such cases off by 0.02 to 0.05 eV, or over 10% of a small value.", "search": "Paths were searched with the potential PET-MAD (PET-MAD-S 1.6, learned from r²SCAN without spin), with D3(BJ) added. From 1 choice of reacting atoms it relaxed 105 poses with the bonds half made, tried to climb from 11 of them to saddles, and drove the bonds from 10 other starts, and found 9 paths, repeats included. 2 of the lowest paths were then tried in DFT. The record gives one that runs downhill from the gas if there is one, and otherwise the lowest, preferring those without side reactions. Each saddle has a negative curvature in DFT, and was followed down on both sides. A lower path, or another reaction altogether, may exist. Any barrier between the gas and the path's start wasn't searched for in DFT. Beside those counts, a second search from 29 new starts, with another learned potential, offered DFT no further path. The lowest product was also sought by a second search, from new starts.", "clusters": "A value “on a cluster” is the slab's in HSE06-D3(BJ), plus the named method's less HSE06-D3(BJ)'s on C5H9F6Si, which is cut from each structure around the reacting atoms, with H on its 9 cut bonds. A gas is its own cluster. Those runs are PySCF's, all-electron and scalar-relativistic (X2C), with density fitting and no counterpoise correction. The functionals are in x2c-TZVPPall with added diffuse functions, and the VV10 and rVV10 terms are evaluated on densities that were converged without them. Whatever the cluster leaves out, such as most of a molecule's binding by dispersion, stays the hybrid's. As a test of the cut, the change from r²SCAN+rVV10 to HSE06-D3(BJ) in the barrier differs by 0.00 eV between cluster and slab, or 0% of that value. In six steps of deposition, ωB97M-V's values on a cluster lay a mean 0.07 eV (6%) from its values on the whole slab in our DFT code, mostly binding more, and 0.19 eV (25%) for one adsorption.", "zero_point_terms": "They are harmonic, from the vibrations of 12 atoms at and around the reacting bonds, with all the others held. DFT's are from central differences of 0.03 Å, which soften the turning of an X–H, so that a free H₂'s or HF's reads up to about 200i cm⁻¹. "}, "known_errors": ["For five abstractions of H from silanes and germane by H or Br atoms in the gas, whose measured activation energies are 0.03 to 0.22 eV, r²SCAN+rVV10 and HSE06-D3(BJ) gave no barrier, and CCSD(T) on r²SCAN+rVV10's paths was 67% too low, so all missed our mark. These checks, and any counts of repeated searches, are from calculations in our DFT code, another code. The quickest 26 of 28 steps that were searched afresh in both codes had the same sort of outcome, though in one a search found only a part of the path. Their r²SCAN+rVV10 barriers and other energies differed by a mean 0.018 eV (under 2%), and by at most 0.05 eV but for two reaction energies (0.13 and 0.28 eV), whose searches probably found different products. The other 2 weren't compared.", "In a random 44 steps with a whole barrier, a harder search from another seed moved that by a mean 0.04 eV (3%), and lowered no highest saddle by over 0.05 eV, but in two it found only a barrier 0.3 or 0.5 eV (5 or 48%) higher. Of eight with a partial or stray path, it lowered one by 1.05 eV (75% of those barriers' mean). Of 11 with no barrier, it gave a saddle in one. ", "Energies are electronic ones, extrapolated to no smearing, with no zero-point, thermal or entropy terms and no spin–orbit coupling. They hold for this slab and coverage, and the slab's size wasn't varied for this case."], "doubts": ["Semilocal DFT spreads an unpaired electron too widely, which usually lowers a radical's barriers, and can remove them."], "reacting_bonds": {"mechanism_searched": "The reacting Si atom takes F from the molecule, whose rest leaves as a radical.", "site_and_mechanism": "directly", "bonds_to_form": ["Si85–F120"], "bonds_to_break": ["F120–C121"]}, "outcome": "One saddle was found on the path.", "values": [{"quantity": "barrier", "definition": "The energy of the saddle less that of the path's start.", "eV": {"r²SCAN+rVV10": 0.93, "HSE06-D3(BJ)": 1.14, "rev-vdW-DF2": 0.72, "RPBE": 0.93, "ωB97M-V on a cluster": 1.17}, "agreement": "The slab's 3 methods with dispersion span 0.42 eV, or 45% of r²SCAN+rVV10's value.", "zero_point_term_to_add_eV": {"r²SCAN+rVV10": -0.06}}, {"quantity": "saddle's energy from the gas", "definition": "The energy of the saddle less that of the reactants apart. It's negative where the saddle lies below the gas's level.", "eV": {"r²SCAN+rVV10": 0.71, "HSE06-D3(BJ)": 0.94, "rev-vdW-DF2": 0.53, "RPBE": 1.0, "ωB97M-V on a cluster": 1.0}, "agreement": "The slab's 3 methods with dispersion agree on the sign, and span 0.41 eV, or 58% of r²SCAN+rVV10's value. RPBE, without dispersion, has the same sign as r²SCAN+rVV10.", "zero_point_term_to_add_eV": {"r²SCAN+rVV10": -0.05}}, {"quantity": "reverse barrier", "definition": "The energy of the saddle less that of the path's end.", "eV": {"r²SCAN+rVV10": 2.27, "HSE06-D3(BJ)": 2.41, "rev-vdW-DF2": 1.93, "RPBE": 2.07, "ωB97M-V on a cluster": 2.59}, "agreement": "The slab's 3 methods with dispersion span 0.48 eV, or 21% of r²SCAN+rVV10's value.", "zero_point_term_to_add_eV": {"r²SCAN+rVV10": -0.02}}, {"quantity": "largest rise", "definition": "Each method's own largest rise from one state to a later one, between the reactants and the products, among the states that it calculated. In r²SCAN+rVV10 it's from the path's start to the saddle.", "eV": {"r²SCAN+rVV10": 0.93, "HSE06-D3(BJ)": 1.14, "rev-vdW-DF2": 0.72, "RPBE": 1.0, "ωB97M-V on a cluster": 1.17}, "agreement": "The slab's 3 methods with dispersion span 0.42 eV, or 45% of r²SCAN+rVV10's value.", "zero_point_term_to_add_eV": {"r²SCAN+rVV10": -0.06}}, {"quantity": "adsorption energy", "definition": "The energy of the path's start less that of the reactants apart. It's negative where the gas binds, before it reacts. Only places near the reacting sites were searched.", "eV": {"r²SCAN+rVV10": -0.22, "HSE06-D3(BJ)": -0.19, "rev-vdW-DF2": -0.19, "RPBE": 0.07, "ωB97M-V on a cluster": -0.17}, "agreement": "The slab's 3 methods with dispersion agree on the sign, and span 0.03 eV, or 14% of r²SCAN+rVV10's value. RPBE, without dispersion, has the opposite sign to r²SCAN+rVV10.", "zero_point_term_to_add_eV": {"r²SCAN+rVV10": 0.01}}, {"quantity": "reaction energy", "definition": "The energy of the products apart less that of the reactants apart. It's negative where the step releases energy. The surface after was relaxed from this path's end, and may not be in its lowest form.", "eV": {"r²SCAN+rVV10": -1.32, "HSE06-D3(BJ)": -1.26, "rev-vdW-DF2": -1.17, "RPBE": -1.15, "ωB97M-V on a cluster": -1.39}, "agreement": "The slab's 3 methods with dispersion agree on the sign, and span 0.15 eV, or 11% of r²SCAN+rVV10's value. RPBE, without dispersion, has the same sign as r²SCAN+rVV10.", "zero_point_term_to_add_eV": {"r²SCAN+rVV10": -0.03}}, {"quantity": "reaction energy before anything leaves", "definition": "The energy of the path's end less that of the reactants apart.", "eV": {"r²SCAN+rVV10": -1.56, "HSE06-D3(BJ)": -1.46, "rev-vdW-DF2": -1.4, "RPBE": -1.07, "ωB97M-V on a cluster": -1.6}, "agreement": "The slab's 3 methods with dispersion agree on the sign, and span 0.16 eV, or 10% of r²SCAN+rVV10's value. RPBE, without dispersion, has the same sign as r²SCAN+rVV10.", "zero_point_term_to_add_eV": {"r²SCAN+rVV10": -0.03}}, {"quantity": "desorption energy of what leaves", "definition": "The energy of the products apart less that of the path's end. It includes the surface's relaxation afterwards, and no barrier to it was searched for.", "eV": {"r²SCAN+rVV10": 0.25, "HSE06-D3(BJ)": 0.21, "rev-vdW-DF2": 0.23, "RPBE": -0.08, "ωB97M-V on a cluster": 0.21}, "agreement": "The slab's 3 methods with dispersion agree on the sign, and span 0.04 eV, or 16% of r²SCAN+rVV10's value. RPBE, without dispersion, has the opposite sign to r²SCAN+rVV10.", "zero_point_term_to_add_eV": {"r²SCAN+rVV10": 0.0}}], "rate_constants": {"about": "log₁₀ of rates in s⁻¹ over one saddle at one site, by harmonic transition-state theory. Each takes its method's energies, and r²SCAN+rVV10's quantum vibrations of the atoms that the zero-point terms cover, with those under 50 cm⁻¹ raised to that. The spread is that of the methods with dispersion. It isn't the whole error, since tunnelling, other paths, anharmonic motion and the other atoms' entropy are left out. None is given where a barrier is too low for the theory, or from a molecule that the method binds by under 3kT. They haven't been checked against measurements, and aren't rates of growth or etching.", "tables": [{"of": "From the gas over the saddle. It's for a free site and an ideal gas at 1 Torr, and holds while adsorbed molecules mostly desorb again. None is given where they would mostly fill the site.", "rates": [{"celsius": 25, "log10_per_second": {"r²SCAN+rVV10": -10.4, "HSE06-D3(BJ)": -14.3, "rev-vdW-DF2": -7.4, "RPBE": -15.2, "ωB97M-V on a cluster": -15.3}, "spread_in_decades": 7.9}, {"celsius": 250, "log10_per_second": {"r²SCAN+rVV10": -5.0, "HSE06-D3(BJ)": -7.3, "rev-vdW-DF2": -3.3, "RPBE": -7.8, "ωB97M-V on a cluster": -7.8}, "spread_in_decades": 4.5}, {"celsius": 600, "log10_per_second": {"r²SCAN+rVV10": -2.0, "HSE06-D3(BJ)": -3.3, "rev-vdW-DF2": -0.9, "RPBE": -3.6, "ωB97M-V on a cluster": -3.6}, "spread_in_decades": 2.7}]}, {"of": "From the path's start over the saddle. The molecule can desorb instead, so this doesn't rank gases by how readily they react.", "rates": [{"celsius": 25, "log10_per_second": {"r²SCAN+rVV10": -2.3, "HSE06-D3(BJ)": -5.9, "rev-vdW-DF2": 1.2, "RPBE": null, "ωB97M-V on a cluster": -6.5}, "spread_in_decades": 7.7}, {"celsius": 250, "log10_per_second": {"r²SCAN+rVV10": 4.1, "HSE06-D3(BJ)": 2.1, "rev-vdW-DF2": 6.1, "RPBE": null, "ωB97M-V on a cluster": 1.7}, "spread_in_decades": 4.4}]}, {"of": "Backwards from the path's end over the saddle. The molecule can desorb instead, so this doesn't rank gases by how readily they react.", "rates": [{"celsius": 25, "log10_per_second": {"r²SCAN+rVV10": -26.0, "HSE06-D3(BJ)": -28.3, "rev-vdW-DF2": -20.3, "RPBE": null, "ωB97M-V on a cluster": -31.5}, "spread_in_decades": 11.2}, {"celsius": 250, "log10_per_second": {"r²SCAN+rVV10": -9.6, "HSE06-D3(BJ)": -10.9, "rev-vdW-DF2": -6.4, "RPBE": null, "ωB97M-V on a cluster": -12.7}, "spread_in_decades": 6.3}, {"celsius": 600, "log10_per_second": {"r²SCAN+rVV10": -0.9, "HSE06-D3(BJ)": null, "rev-vdW-DF2": 1.0, "RPBE": null, "ωB97M-V on a cluster": null}}]}]}, "notes": ["A separate search over sites and conformers found no product of this equation alone that lies more than 0.05 eV below this path's."], "states": {"about": "All of these are r²SCAN+rVV10's, unless a key names another method. An atom's number is its place in the cell, and a bonded neighbour is any atom within about 1.3 times the sum of the covalent radii, which at a saddle can be a mere contact. Energies count from the surface before the step, with any arriving gas far away. An imaginary wavenumber is from DFT's curvature along a direction that the optimiser's model gave, so its size is roughly a lower limit. Stiff vibrations are the harmonic ones above 1300 cm⁻¹, of the atoms around the reacting bonds alone. An atom's moment is that within its Voronoi cell. A slab's gap and edges are those of the whole thin slab at its k-points, surface states and underside included, so they aren't the material's own. Where a molecule has no bound empty level, its LUMO is a state of its box. The dipole is the whole cell's, and is positive where its positive end is on top. Bader's charges are from VASP's smooth valence density, in basins that critic2 found, and in tests lay up to 0.23 e from those of our DFT code (about 6% of Si's, and 10% of H's). ", "in_order": [{"state": "the surface before the step", "is": "a minimum", "bonded_neighbours_Å": {"Si85": "C82 1.88, C73 1.88, C83 1.88"}, "bader_charges_e": {"Si85": 2.06}, "moments_muB": {"cell": 1.0, "Si85": 0.64}, "gap_eV": {"r²SCAN+rVV10": 1.74, "HSE06-D3(BJ)": 2.21}, "band_edges_from_the_vacuum_eV": {"r²SCAN+rVV10": {"highest_filled": -5.37, "lowest_empty": -3.63}, "HSE06-D3(BJ)": {"highest_filled": -5.63, "lowest_empty": -3.42}}, "dipole_e_Å": -1.04}, {"state": "the arriving gas", "is": "a molecule of C₂F₆", "lengths_Å": {"F120–C121": 1.33}, "stiff_vibrations_per_cm": [1395], "bonded_neighbours_Å": {"F120": "C121 1.33", "C121": "F120 1.33, F123 1.33, F122 1.33, C124 1.55"}, "bader_charges_e": {"F120": -0.65, "C121": 1.96}, "homo_lumo_gap_eV": {"r²SCAN+rVV10": 9.82, "HSE06-D3(BJ)": 10.63}}, {"state": "the path's start", "is": "a minimum", "energy_eV": -0.22, "lengths_Å": {"Si85–F120": 3.91, "F120–C121": 1.33}, "stiff_vibrations_per_cm": [1392], "bonded_neighbours_Å": {"Si85": "C82 1.88, C83 1.88, C73 1.88", "F120": "C121 1.33", "C121": "F122 1.33, F123 1.33, F120 1.33, C124 1.55"}, "bader_charges_e": {"Si85": 2.07, "F120": -0.66, "C121": 1.96, "sum over the atoms from the gas": -0.03}, "moments_muB": {"cell": 1.0, "Si85": 0.63}, "gap_eV": {"r²SCAN+rVV10": 1.73, "HSE06-D3(BJ)": 2.21}, "dipole_e_Å": -1.03}, {"state": "the saddle", "is": "a saddle", "energy_eV": 0.71, "lengths_Å": {"Si85–F120": 2.17, "F120–C121": 1.63}, "angles_deg": {"C121–F120–Si85": 175}, "imaginary_wavenumber_per_cm": 680, "stiff_vibrations_per_cm": [1351], "bonded_neighbours_Å": {"Si85": "C82 1.87, C83 1.87, C73 1.87, F120 2.17", "F120": "C121 1.63, Si85 2.17", "C121": "F122 1.31, F123 1.31, F120 1.63, C124 1.52"}, "bader_charges_e": {"Si85": 2.41, "F120": -0.63, "C121": 1.62}, "moments_muB": {"cell": 1.0, "Si85": 0.34, "C121": 0.26}, "gap_eV": {"r²SCAN+rVV10": 0.9, "HSE06-D3(BJ)": 1.22}, "dipole_e_Å": -0.99}, {"state": "the path's end", "is": "a minimum", "energy_eV": -1.56, "lengths_Å": {"Si85–F120": 1.61, "F120–C121": 3.27}, "stiff_vibrations_per_cm": [1382], "bonded_neighbours_Å": {"Si85": "F120 1.61, C73 1.86, C82 1.86, C83 1.86", "F120": "Si85 1.61", "C121": "F123 1.32, F122 1.32, C124 1.51"}, "bader_charges_e": {"Si85": 2.92, "F120": -0.86, "C121": 1.32}, "moments_muB": {"cell": 1.0, "C121": 0.71}, "gap_eV": {"r²SCAN+rVV10": 2.81, "HSE06-D3(BJ)": 3.41}, "dipole_e_Å": -1.21}, {"state": "the surface after the step", "is": "a minimum", "lengths_Å": {"Si85–F120": 1.61}, "bonded_neighbours_Å": {"Si85": "F120 1.61, C82 1.86, C73 1.86, C83 1.86", "F120": "Si85 1.61"}, "bader_charges_e": {"Si85": 2.92, "F120": -0.86}, "gap_eV": {"r²SCAN+rVV10": 2.82, "HSE06-D3(BJ)": 3.42}, "band_edges_from_the_vacuum_eV": {"r²SCAN+rVV10": {"highest_filled": -6.31, "lowest_empty": -3.49}, "HSE06-D3(BJ)": {"highest_filled": -6.71, "lowest_empty": -3.29}}, "dipole_e_Å": -1.14}, {"state": "the leaving gas", "is": "a molecule of C₂F₅", "stiff_vibrations_per_cm": [1387], "bonded_neighbours_Å": {"C121": "F123 1.32, F122 1.32, C124 1.51"}, "bader_charges_e": {"C121": 1.32}, "moments_muB": {"molecule": 1.0, "C121": 0.74}, "homo_lumo_gap_eV": {"r²SCAN+rVV10": 3.37, "HSE06-D3(BJ)": 4.39}}]}, "structures": {"about": "Positions in Å of the reacting groups and the atoms that hold them, with the vacuum along +z. The minima and saddles are r²SCAN+rVV10's. The slab is periodic in its plane, so two bonded atoms may be printed a cell apart.", "the path's start": "C73 -0.88 4.61 14.65; C82 -3.55 3.07 14.65; C83 -3.55 6.16 14.65; Si85 -2.66 4.61 15.25; F120 -3.95 5.27 18.88; C121 -3.27 4.98 19.99; F122 -4.01 4.19 20.76; F123 -3.01 6.11 20.65; C124 -1.94 4.28 19.63; F125 -1.19 5.08 18.87; F126 -2.19 3.15 18.96; F127 -1.27 3.98 20.74", "the saddle": "C73 -0.88 4.61 14.65; C82 -3.56 3.07 14.65; C83 -3.56 6.16 14.66; Si85 -2.66 4.61 15.21; F120 -2.75 4.62 17.38; C121 -2.96 4.69 19.00; F122 -4.07 4.04 19.25; F123 -3.07 5.97 19.28; C124 -1.73 4.05 19.62; F125 -0.63 4.70 19.25; F126 -1.64 2.77 19.24; F127 -1.81 4.08 20.96", "the path's end": "C73 -0.89 4.61 14.66; C82 -3.55 3.08 14.65; C83 -3.55 6.15 14.66; Si85 -2.66 4.61 15.23; F120 -2.66 4.60 16.84; C121 -3.59 2.52 19.18; F122 -4.64 1.81 19.54; F123 -3.74 3.80 19.45; C124 -2.27 1.95 19.67; F125 -1.25 2.62 19.14; F126 -2.18 0.66 19.32; F127 -2.17 2.02 21.01"}, "notes_on_the_results": {"doubts": ["It ends on a hexagonally stacked bilayer, which is one of this polytype's two sorts of terrace."]}, "run_times": ["search for the step's paths with the learned potential PET-MAD and D3(BJ) (127 atoms): 874 s on 16 vCPUs (Intel Xeon).", "starts for a second search with the learned potential PET-MAD and D3(BJ) (127 atoms): 448 s on 8 vCPUs (AMD EPYC).", "searches for saddles and their ends with a learned potential, and not DFT (127 atoms): 31 s on one shared H100.", "search for the lowest product with the learned potential PET-MAD and D3(BJ) (127 atoms): 197 s on 16 vCPUs (Intel Xeon).", "first guesses at the step's saddles with the learned potential PET-MAD and D3(BJ) (127 atoms): 430 s on 16 vCPUs (AMD EPYC).", "relaxations with a learned potential, and not DFT (120 atoms): 21 s on one shared H100.", "checks of the proposed structures with the learned potential PET-MAD and D3(BJ) (127 atoms): 103 s on 8 vCPUs (AMD EPYC).", "single points of a molecule or a capped cluster in HSE06-D3(BJ), ωB97M-V, r²SCAN+rVV10, in a triple-zeta basis, in PySCF, 4 runs (7 to 14 atoms): 61 to 104 s each on 8 vCPUs (AMD EPYC, Intel Xeon).", "single points of a molecule or a capped cluster in HSE06-D3(BJ), ωB97M-V, r²SCAN+rVV10, in a triple-zeta basis, in PySCF, 3 runs (21 atoms): 355 to 414 s each on 16 vCPUs (AMD EPYC, Intel Xeon)."]}